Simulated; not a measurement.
{"formula": "In2CrF6", "space_group": "P-1", "property": "effective masses", "method": {"name": "r²SCAN+U without spin–orbit coupling or phonons, as the bare bands' conductivity masses, averaged over each edge's carriers at 300 K", "program": "The DFT code and BoltzTraP2 26.3.1"}, "notes": ["A carrier's mass is the harmonic mean over directions.", "The distance to the next band is the least at one k-point, among the states within 0.1 eV of the edge.", "Spin–orbit coupling on its heavy atoms can change the masses markedly.", "The moments are held in their order, which a real crystal may have lost at 300 K. Another order, even of nearly the same energy, can halve or double a heavy mass.", "These masses can depend strongly on the U, and with the same U two codes differed by a quarter in one of our tests. Real carriers in such a crystal may hop as small polarons, which are left out.", "The remaining notes are on the crystal's structure and ground state.", "In our tests on five chlorides and bromides, the gap in r²SCAN with a U was up to 1.5 eV too narrow. We have tested no fluoride, whose gap may be several eV too narrow.", "r²SCAN+U can choose the wrong magnetic order, or give one to a crystal that really has none."], "caution": "Some of these results are doubtful; see the notes after them.", "structure": {"cell": {"a": 5.263, "b": 5.101, "c": 5.265, "alpha": 102.16, "beta": 95.75, "gamma": 85.65}, "sites": [["In", "2i", 0.3381, 0.3259, 0.5509], ["Cr", "1a", 0, 0, 0], ["F", "2i", 0.0373, 0.7324, 0.6607], ["F", "2i", 0.1711, 0.2736, 0.8737], ["F", "2i", 0.3687, 0.9448, 0.2792]], "relaxed_in": "r²SCAN+U (U = 1 eV on Cr)", "starting_structure": "a calculated one from the Alexandria database"}, "values": {"electron_mass_mₑ": 1.0, "electron_masses_by_direction_mₑ": {"at 23° from a": 0.7, "at 17° from the normal to the ac plane": 0.92, "at 22° from the normal to the ab plane": 2.1}, "electron_density_of_states_mass_mₑ": 1.1, "effective_density_of_conduction_states_at_300_K_per_cm3": 2.8e+19, "distance_to_the_next_conduction_band_of_its_spin_eV": 0.33, "hole_mass_mₑ": 9.4, "hole_masses_by_direction_mₑ": {"at 8° from [1−11]": 3.8, "at 15° from [111]": 32, "at 16° from [1−1−1]": 45}, "hole_density_of_states_mass_mₑ": 10, "effective_density_of_valence_states_at_300_K_per_cm3": 8.1e+20, "distance_to_the_next_valence_band_of_its_spin_eV": 0.96}, "ground_state": {"method": "r²SCAN+U", "program": "dft", "energy_above_hull_meV_per_atom": 48, "magnetic_order": "antiferromagnetic"}, "notes_on_the_results": {"notes": ["The gap of these bands, 1.19 eV, is well under HSE06's, 2.51, but HSE06 can overstate the gaps of such compounds, so either may be the nearer.", "The magnetic cell is twice as large as the crystal's primitive cell. That folds the bands, so the next band can be the same one, brought from another wavevector."], "on_the_method": {"known_error": "We have no test on magnets or on bands as narrow as its holes', whose masses depend strongly on the functional and the U, and whose real carriers often hop as small polarons."}}, "run_times": {"this_property": ["r²SCAN+U single point with band energies, 5 runs (18 atoms, 160 k-points, spin-polarised): from 33 s (bands at 100 k-points) to 53 s (bands at 320 k-points) on 16 vCPUs (AMD EPYC), summing to 3.4 min.", "BoltzTraP2, band interpolation and Boltzmann transport (18 atoms, 6 bands, 617 irreducible k-points): 11 s on 4 vCPUs (AMD EPYC).", "Together these used 55 vCPU-minutes."]}}